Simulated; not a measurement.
{"formula": "La2Ni5Si4", "space_group": "Fmmm", "property": "orbital make-up of the electronic states", "method": {"name": "r²SCAN, with Löwdin's projections of the states", "program": "our DFT code", "known_error": "In our tests on 61 crystals, our DFT code and VASP agreed within 0.05 eV on a centre and 1 point on a share nine times in ten, but another choice of orbitals often changes a share by 10 to 60% of itself, and typically moves a centre by 0.1 eV, or by 0.3 for an early metal's d and 0.7 for a metal's p."}, "notes": ["Our DFT code projects the states on free atoms' orbitals, made orthogonal by Löwdin's method, and our own script averages over energy, so counts and shares are approximate.", "A shell's centre is the mean energy of the middle 80% of its filled states, over all its element's atoms, and its marks are the means around their 10% and 90% points. Its count includes its share of the bonds, so a formally empty shell has one too.", "Energies are from the Fermi level, and states are counted down to −12 eV, or −17 for La 5d and Si 3p. A shell may have gaps between its marks, so its centre is a mean and needn't be a level. Weight in a distant band can pull a mark far out, and the centre too.", "Densities of states are of both spins, and are converged to about 5%, except beside narrow peaks and in dips. Those at the Fermi level are averaged over about 0.1 eV, so beside a steep edge they take in its tail.", "The rest of the states lies in shells that aren't named, such as most elements' outer s, or in no orbital, as between the atoms. Most metals' empty p shells aren't projected on, so their neighbours' counts and shares take in part of that weight.", "The d shell of La is wide enough to take in part of the neighbours' states, so its weight in the filled states and at the Fermi level can be too high.", "The f shell of La is empty in the free atom, so its count is mixed in from other states, and its weight in the filled states and at the Fermi level depends much on the projection."], "structure": {"cell": {"a": 5.533, "b": 9.836, "c": 12.83}, "sites": [["La", "8i", 0, 0, 0.3608], ["Ni", "4a", 0, 0, 0], ["Ni", "8e", 0.25, 0.25, 0], ["Ni", "8f", 0.25, 0.25, 0.25], ["Si", "16m", 0, 0.1568, 0.1289]], "relaxed_in": "r²SCAN", "starting_structure": "a calculated one from the Alexandria database"}, "values": {"filled_shells": {"La 5d": {"electrons_per_atom": 2.3, "centre_eV": -2.69, "lower_mark_eV": -7.8, "upper_mark_eV": -0.3}, "La 4f": {"electrons_per_atom": 0.2, "centre_eV": -2.06, "lower_mark_eV": -5.3, "upper_mark_eV": -0.3}, "Ni 3d": {"electrons_per_atom": 8.9, "centre_eV": -2.33, "lower_mark_eV": -3.9, "upper_mark_eV": -1.0}, "Si 3p": {"electrons_per_atom": 3.0, "centre_eV": -3.64, "lower_mark_eV": -6.6, "upper_mark_eV": -0.8}}, "states_at_the_fermi_level_per_eV_per_atom": 0.7, "mean_states_per_eV_per_atom_in_ranges_from_the_fermi_level": {"−1.5 to 0 eV": 0.7, "−0.3 to 0 eV": 0.78, "0 to 0.3 eV": 0.59, "0 to 1.5 eV": 0.41}, "shares_at_the_fermi_level_percent": {"Ni 3d": 40, "Si 3p": 24, "La 5d": 23, "La 4f": 2, "the rest": 11}, "states_at_the_fermi_level_per_eV_per_atom_of_its_element": {"La 5d": 0.91, "La 4f": 0.072, "Ni 3d": 0.61, "Si 3p": 0.46}}, "ground_state": {"method": "r²SCAN", "program": "our DFT code", "energy_above_hull_meV_per_atom": 85, "magnetic_order": "none"}, "notes_on_the_results": {"notes": ["Within 1.5 eV of the Fermi level the density of states, per eV and atom and averaged over about 0.1 eV, is highest (1.63) at the lower end of that range. Within 1.5 eV of the Fermi level it is lowest (0.30) at +1.05 eV."]}, "run_times": {"this_property": ["Our DFT code, r²SCAN single point with density of states (11 atoms, 8×8×8 k-mesh, 15×15×15 k-mesh for the density of states): 95 s on 16 vCPUs (Intel Xeon)."]}}